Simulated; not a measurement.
{"formula": "Tl2HgTcCl8", "space_group": "P-1", "property": "relaxed structure and formation energy", "method": {"name": "r²SCAN+rVV10", "program": "our DFT code"}, "notes": ["The values with spin–orbit coupling rest on a further run, with no atom moved and the spins started along c. All the others leave it out. In our tests on six compounds, our DFT code and VASP differed by 0.01 eV per atom on average in the coupling's effect on the formation energy.", "The hull is built from a list of measured and predicted phases of these elements, in the same method. Most of those were relaxed by a learned potential and then loosely by DFT, which in a few left the potential's cell as it was.", "In our tests the cohesive energies of 22 transition metals missed by 0.4 eV per atom on average, and a compound carries its elements' errors in proportion.", "Without spin–orbit coupling, which lowers free atoms of Tl, Pb, Bi and Po, the cohesive energy is too high.", "The density takes Tc's mass number as 98.", "A label such as Cl1 counts that element's sites, in the structure's order.", "Our list of phases has no other structure of this formula, so none was compared.", "Technetium has no stable isotope, so this crystal is radioactive.", "Its gap is called direct or indirect in the zone of the magnetic cell, which is twice as large as the crystal's primitive cell and folds its bands.", "Without a U, the gap in r²SCAN+rVV10 of a compound with moments on an open d shell can be several times too narrow.", "r²SCAN+rVV10 can choose the wrong magnetic order, or give one to a crystal that really has none."], "values": {"formation_energy_eV_per_atom": -1.098, "energy_above_hull_meV_per_atom": 41, "cohesive_energy_eV_per_atom": 2.98, "band_gap_eV": 1.85, "gap_is_direct": false, "least_direct_gap_eV": 1.91, "density_g_per_cm3": 4.84, "volume_Å3_per_atom": 28.31, "magnetic_order": "antiferromagnetic", "kind_of_order_is_decided_in_this_method": true, "net_moment_μB_per_formula_unit": 0.0, "formation_energy_with_spin_orbit_eV_per_atom": -1.066, "band_gap_with_spin_orbit_eV": 1.82, "dimensions_of_bonding": 3, "is_polar": false, "nearest_neighbours_Å": {"Hg–Cl": 2.29, "Tc–Cl": 2.36, "Tl–Cl": 3.11}, "neighbours": {"Tl": "9 Cl at 3.11 to 3.51 Å [1 more Cl at 3.99 Å]", "Hg": "4 Cl (2 at 2.29 and 2 at 3.15 Å, the nearest two 180° apart) [HgCl₄, flat, with angles of 90 and 180°; 2 more Cl at 3.46 Å]", "Tc": "6 Cl (4 at 2.36 and 2 at 2.37 Å) [TcCl₆ octahedron]", "Cl1": "1 Tc at 2.36 Å and 3 Tl (1 at 3.11, 1 at 3.32 and 1 at 3.39 Å)", "Cl2": "1 Hg at 2.29 Å and 2 Tl at 3.19 and 3.29 Å", "Cl3": "1 Tc at 2.36 Å, 1 Hg at 3.15 Å and 2 Tl at 3.23 and 3.25 Å", "Cl4": "1 Tc at 2.37 Å and 2 Tl at 3.43 and 3.51 Å"}, "lowest_mixture_of_other_formulas": [{"formula": "Tl2TcCl6", "space_group": "Fm-3m", "share_of_atoms": 0.75, "formation_energy_eV_per_atom": -1.236, "structure_is_from": "Alexandria"}, {"formula": "HgCl2", "space_group": "Pnma", "share_of_atoms": 0.25, "formation_energy_eV_per_atom": -0.845, "structure_is_from": "the Materials Project"}], "energy_above_that_mixture_meV_per_atom": 41}, "structure": {"cell": {"a": 6.601, "b": 6.829, "c": 8.917, "alpha": 74.45, "beta": 71.37, "gamma": 64.48}, "sites": [["Tl", "2i", 0.3796, 0.3938, 0.3146], ["Hg", "1a", 0, 0, 0], ["Tc", "1b", 0, 0, 0.5], ["Cl", "2i", 0.1458, 0.6284, 0.6153], ["Cl", "2i", 0.1859, 0.6282, 1.0004], ["Cl", "2i", 0.2098, 0.0826, 0.6284], ["Cl", "2i", 0.3106, 0.932, 0.2701]], "relaxed_in": "r²SCAN+rVV10", "before_relaxation": {"source": "a calculated one from the Alexandria database", "space_group": "P-1", "cell": {"a": 6.82, "b": 7.072, "c": 9.148, "alpha": 75.37, "beta": 74.86, "gamma": 67.82}, "sites": [["Tl", "2i", 0.3847, 0.3711, 0.3202], ["Hg", "1a", 0, 0, 0], ["Tc", "1b", 0, 0, 0.5], ["Cl", "2i", 0.153, 0.6402, 0.593], ["Cl", "2i", 0.2062, 0.6531, 0.9988], ["Cl", "2i", 0.2188, 0.0753, 0.6269], ["Cl", "2i", 0.2701, 0.9731, 0.2739]]}}, "notes_on_the_results": {"notes": ["DFT reaches this structure both by itself and after a learned potential has taken the relaxation's first steps. No distortion of lower symmetry was looked for, except any that an order of spins or orbitals brings, so the crystal may be unstable against one.", "Through its 9 Cl, Tl shares a face with 1 Tc, edges with 4 Tl, 1 Hg and 2 Tc, and corners with 4 Tl and 2 Hg. Through its 4 Cl, Hg shares edges with 2 Tl, and corners with 4 Tl and 2 Tc. Through its 6 Cl, Tc shares faces with 2 Tl, edges with 4 Tl, and corners with 2 Hg.", "The formation energy is relative to hcp Tl, solid Hg, hcp Tc and Cl₂ molecules."], "on_the_method": {"known_error": "On compounds with a large volume per atom in our tests, it missed measured formation enthalpies by 0.06 eV per atom and volumes by 1.7% on average. Its competing phases and elements may have used any of our builds. Put on one zero, their energies agreed within 0.13 meV per atom in nine of ten, but about one magnetic run in fifty ended in another state."}}, "run_times": {"relaxation_and_ground_state": ["The learned potential PET-MAD, first guess at the structure, which DFT may not use (12 atoms): 23 s on 4 vCPUs (AMD EPYC).", "Our DFT code, r²SCAN+rVV10 single point, 21 runs (spin-polarised): from 5 s (12 atoms, 24 k-points, light settings) to 33 s (24 atoms, 30 k-points, light settings) on 16 vCPUs, summing to 3.5 min.", "Our DFT code, r²SCAN+rVV10 single point, 3 runs (12 atoms, 18 k-points, light settings): from 11 s to 17 s (spin-polarised) on 4 vCPUs (Intel Xeon), summing to 44 s.", "Our DFT code, r²SCAN+rVV10 relaxation, 6 runs (spin-polarised): from 10 s (12 atoms, 18 k-points, 6 steps) to 84 s (24 atoms, 72 k-points, 3 steps) on 16 vCPUs, summing to 2.9 min.", "Our DFT code, r²SCAN+rVV10 single point with band energies, 3 runs (24 atoms, spin-polarised): from 24 s (12 k-points, bands at 12 k-points) to 74 s (72 k-points, bands at 77 k-points) on 16 vCPUs, summing to 2.7 min.", "Our DFT code, r²SCAN+rVV10+SOC single point with band energies (24 atoms, 12 k-points, bands at 12 k-points): 62 s on 16 vCPUs (Intel Xeon).", "Together these used 2.8 vCPU-hours."]}}